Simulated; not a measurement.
{"material": "amorphous Zn₄₉Ga₂₃Sn₂₁In₇ oxide", "family": "amorphous oxide semiconductors", "design": {"base": "Zn", "second": "Sn", "second_percent": 21, "third": "Ga", "third_percent": 23, "fourth": "In", "fourth_percent": 7}, "nominal_atomic_percent": {"Ga": 9.75, "In": 2.97, "O": 57.63, "Sn": 8.9, "Zn": 20.76}, "method": "One cell of this glass, which learned potentials quenched from the melt and DFT then relaxed. One cell's values scatter about the glass's. Springs kept the hot anions from pairing. So fast a quench leaves more disorder than a real glass has, and the composition may really crystallise or unmix. VASP then calculated the cells in r²SCAN+rVV10 at one k-point, without spin. A cell counts as relaxed if no force is over 0.15 eV/Å. A learned potential proposes how the ions follow a strain or a field, and directions in which it slides are pinned. That can leave one cell's modulus a fifth too high. The moduli are Voigt's averages, an upper bound. Neighbours are counted within 1.32 times the cation's usual distance to its three nearest anions, and their means are over the cations. The mean bond length averages each kind of bond's median. The formation energy is from the elements' crystals and molecules, whose runs had their own cutoff and k-meshes, with no correction. The electrons' responses are plain r²SCAN's. The spectrum is of independent electrons on a finer mesh, with the empty bands raised by HSE06's shift. Tauc's line is fitted where α is 30,000 to 200,000 per cm, and no gap is given where it ends well below the cells' lowest transitions. The index is at 633 nm, from ε∞ in a finite field, with that spectrum's dispersion.", "check_against_measurements": {"summary": "Against measurements on dense films and bulk glasses of oxides and oxynitrides, this method's mean error, and its root-mean-square error in a change, were: density 1% low and 5% (45 cases); Young's modulus 18% low and 21% (29 cases); index 1% high and 3% (34 cases); dielectric constant κ 3% low and 37% (76 cases); Tauc gap 13% low and 23% (31 cases, and 1 with no value). Over amorphous materials of all sorts, they were 1% high and 2% for 50 bond lengths, and 1% high and 13% for 53 coordination numbers. No formation energy or thermal conductivity was compared.", "properties": {"density": {"bar": "met", "least_change_taken_as_resolved": "12%"}, "Young's modulus": {"bar": "missed, with an error in a change of 21% (23% among films), against a bar of 11% and 64% for predicting no change", "least_change_taken_as_resolved": "26%"}, "refractive index": {"bar": "missed, with an error in a change of 4.1% among films, against a bar of 3.5% and 19% for predicting no change", "least_change_taken_as_resolved": "7%"}, "dielectric constant κ": {"bar": "missed, with an error in a change of 37% (45% among films), against a bar of 15% and 90% for predicting no change", "least_change_taken_as_resolved": "57%"}, "mean bond length": {"bar": "missed, with an error in a change of 2.7% among films, against a bar of 2% and 22% for predicting no change", "least_change_taken_as_resolved": "4%"}, "mean coordination number": {"bar": "missed, with an error in a change of 13% (15% among films), against a bar of 10% and 69% for predicting no change", "least_change_taken_as_resolved": "17%"}}}, "atoms_in_the_cell": {"Ga": 10, "In": 2, "O": 56, "Sn": 9, "Zn": 20}, "density_g_per_cm3": 5.985, "youngs_modulus_gpa": 94.668, "mean_coordination": 4.756, "mean_bond_length_angstrom": 2.003, "formation_energy_ev_per_atom": -1.731, "bulk_modulus_gpa": 102.554, "shear_modulus_gpa": 35.163, "failures": [], "structure_from_the_learned_potential": {"cubic_cell_side_angstrom": 10.58, "positions_angstrom": {"Ga": [[1.674, 8.857, 0.902], [9.549, 2.239, 0.233], [3.591, 3.156, 6.38], [9.564, 10.211, 1.827], [1.706, 5.746, 5.124], [6.971, 1.576, 1.898], [3.014, 10.573, 6.536], [2.874, 3.36, 0.254], [0.57, 3.33, 2.784], [1.408, 0.813, 9.736]], "In": [[8.901, 1.408, 4.61], [9.947, 7.274, 3.025]], "O": [[6.832, 1.505, 5.38], [5.062, 10.213, 9.907], [1.538, 6.594, 6.821], [4.69, 6.21, 6.326], [1.965, 3.945, 6.476], [9.146, 6.77, 9.336], [9.98, 4.708, 7.037], [4.914, 10.499, 7.266], [3.132, 7.734, 1.236], [1.19, 5.382, 9.594], [3.66, 7.892, 8.666], [4.256, 2.11, 0.112], [8.856, 9.259, 0.378], [6.6, 1.665, 8.339], [6.29, 7.025, 8.177], [6.349, 8.035, 0.386], [5.631, 2.319, 3.062], [2.16, 3.708, 1.967], [8.53, 8.874, 3.024], [9.924, 3.689, 1.441], [3.116, 5.751, 3.849], [3.314, 1.532, 5.535], [8.61, 1.038, 2.622], [0.079, 0.929, 0.758], [0.574, 9.33, 2.365], [7.852, 1.278, 0.108], [1.015, 7.325, 4.31], [9.781, 2.054, 6.471], [2.705, 0.85, 8.199], [8.704, 10.239, 5.806], [5.365, 7.73, 3.445], [8.429, 3.5, 4.097], [0.874, 8.206, 9.954], [7.177, 4.219, 6.541], [0.716, 6.289, 1.624], [8.773, 6.695, 4.723], [6.286, 4.974, 3.345], [3.947, 4.916, 0.708], [7.048, 3.353, 1.214], [0.493, 1.783, 3.84], [2.486, 10.384, 0.292], [6.512, 4.792, 9.477], [1.275, 10.289, 5.697], [6.433, 8.918, 5.974], [3.459, 8.855, 5.824], [4.64, 3.884, 5.137], [8.675, 6.148, 1.441], [10.112, 8.399, 7.247], [10.552, 0.143, 8.758], [9.218, 3.54, 9.517], [0.476, 4.497, 4.278], [1.544, 2.72, 9.72], [3.362, 10.504, 3.087], [6.135, 10.475, 1.694], [4.429, 3.384, 8.003], [7.786, 9.647, 8.542]], "Sn": [[5.751, 5.098, 7.675], [9.72, 8.882, 9.155], [4.93, 8.101, 7.092], [10.083, 5.476, 0.125], [6.998, 9.972, 10.39], [4.616, 1.33, 8.802], [6.482, 3.415, 4.723], [6.954, 0.112, 6.896], [2.636, 5.866, 1.943]], "Zn": [[7.216, 6.622, 9.891], [8.098, 8.432, 5.101], [4.469, 8.18, 10.367], [4.298, 1.383, 3.94], [5.378, 4.141, 1.774], [1.016, 4.037, 8.215], [1.966, 7.004, 8.723], [0.711, 2.845, 5.554], [8.071, 4.592, 2.389], [6.761, 8.368, 2.357], [7.124, 3.026, 9.813], [9.25, 4.94, 5.201], [9.978, 6.528, 7.366], [10.327, 0.136, 6.862], [4.174, 0.286, 1.155], [8.707, 3.334, 7.567], [5.005, 6.058, 4.375], [1.191, 8.34, 5.937], [1.465, 0.046, 3.689], [4.077, 8.925, 3.933]]}}, "structure_relaxed_by_dft": {"cubic_cell_side_angstrom": 10.522, "positions_angstrom": {"Ga": [[1.695, 8.712, 1.008], [9.624, 2.183, 0.068], [3.464, 3.174, 6.457], [9.52, 10.156, 1.841], [1.781, 5.608, 5.212], [6.922, 1.578, 1.815], [2.934, 0.103, 6.475], [2.765, 3.425, 0.137], [0.522, 3.263, 2.716], [1.443, 0.719, 9.737]], "In": [[8.906, 1.345, 4.57], [9.998, 7.298, 3.228]], "O": [[6.9, 1.535, 5.281], [5.114, 10.003, 9.393], [1.543, 6.582, 6.854], [4.595, 6.055, 6.249], [1.88, 4.063, 6.509], [9.091, 6.73, 9.38], [9.81, 4.774, 6.986], [4.787, 0.66, 6.802], [3.196, 7.661, 1.369], [1.237, 5.25, 9.708], [3.708, 7.577, 8.718], [4.145, 2.091, 0.08], [8.771, 9.183, 0.423], [6.608, 1.712, 8.309], [6.401, 6.923, 7.915], [6.319, 7.958, 0.318], [5.539, 2.312, 2.952], [2.139, 3.652, 1.928], [8.515, 8.78, 3.065], [9.864, 3.722, 1.32], [3.205, 5.604, 3.876], [2.703, 1.732, 5.516], [8.469, 0.955, 2.624], [0.147, 0.914, 0.845], [0.587, 9.246, 2.431], [7.898, 1.256, 0.078], [1.172, 7.206, 4.35], [9.795, 2.009, 6.405], [2.682, 0.696, 8.245], [8.563, 10.136, 5.784], [5.755, 7.824, 3.598], [8.397, 3.477, 3.995], [0.875, 8.102, 9.99], [7.064, 4.147, 6.434], [0.748, 6.339, 1.715], [8.85, 6.75, 5.021], [6.204, 4.961, 3.308], [3.909, 4.904, 0.673], [7.013, 3.368, 1.16], [0.432, 1.69, 3.713], [2.559, 10.22, 0.36], [6.455, 4.773, 9.43], [1.219, 10.174, 5.659], [6.172, 8.998, 6.015], [3.483, 8.864, 5.887], [4.524, 3.513, 5.047], [8.63, 6.245, 1.666], [10.175, 8.443, 7.286], [10.446, 0.162, 8.809], [9.206, 3.437, 9.297], [0.519, 4.414, 4.224], [1.437, 2.636, 9.635], [3.465, 0.04, 3.265], [5.964, 10.522, 1.448], [4.331, 3.433, 8.048], [7.779, 9.6, 8.455]], "Sn": [[5.712, 5.006, 7.624], [9.672, 8.811, 9.162], [4.837, 7.916, 7.107], [10.059, 5.59, 0.248], [6.944, 9.935, 10.26], [4.585, 1.359, 8.73], [6.435, 3.374, 4.616], [6.858, 0.213, 6.845], [2.644, 5.785, 2.006]], "Zn": [[7.154, 6.596, 9.703], [7.761, 8.412, 4.954], [4.402, 8.211, 10.384], [4.01, 1.786, 4.013], [5.294, 4.042, 1.709], [0.733, 4.052, 8.207], [1.91, 6.871, 8.734], [0.869, 2.665, 5.491], [8.031, 4.547, 2.335], [7.06, 7.82, 2.13], [7.191, 3.034, 9.733], [9.247, 4.84, 5.092], [9.779, 6.648, 6.955], [10.203, 0.028, 6.869], [4.067, 0.419, 1.321], [8.621, 3.265, 7.393], [5.035, 6.162, 4.298], [1.367, 8.278, 5.951], [1.505, 10.522, 3.702], [4.521, 9.143, 4.084]]}}, "run_times": ["melt and quench on the learned potential PET-MAD-S 1.6 (with VASP's single points, to correct its pressure), 6 runs (97 to 99 atoms): 2,308 to 4,054 s each on 16 vCPUs (AMD EPYC, Intel Xeon).", "r²SCAN+rVV10 relaxation in VASP, 6 runs (97 to 99 atoms): 724 to 4,079 s each on 16 vCPUs (AMD EPYC, Intel Xeon).", "r²SCAN response to a field in VASP, 4 runs (97 to 99 atoms): 1,490 to 2,770 s each on 16 vCPUs (AMD EPYC, Intel Xeon).", "r²SCAN+rVV10 force constants in VASP, 4 runs (97 to 99 atoms): 1,728 to 3,134 s each on 16 vCPUs (AMD EPYC).", "r²SCAN+rVV10 elastic constants in VASP, 6 runs (97 to 99 atoms): 2,444 to 4,620 s each on 16 vCPUs (AMD EPYC, Intel Xeon).", "HSE06 levels in VASP, 4 runs (97 to 99 atoms): 261 to 423 s each on 16 vCPUs (AMD EPYC, Intel Xeon).", "r²SCAN optical spectrum in VASP, 4 runs (97 to 99 atoms): 2,223 to 3,157 s each on 16 vCPUs (AMD EPYC)."]}